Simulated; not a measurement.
{"formula": "Eu8In3", "space_group": "P-1", "property": "surface energy and work function", "of": {"face": "(0 0 1)", "terminations": ["half a plane of Eu, with Eu at 0.29 Å beneath it as cut", "half a plane of Eu, with 3 Eu at 1.73 Å beneath it as cut"]}, "method": {"name": "r²SCAN on a slab", "program": "dft", "known_error": "In our r²SCAN tests on four faces of Fe and Ni, work functions were 0.25 to 1.0 eV too low, and Fe's mean surface energy matched measurement; other magnets' are untested."}, "notes": ["The slab was started in the crystal's magnetic order, and no other was tried at the face.", "The surface stress is rough: in our test on one face of a metal, it went from 0.8 to 1.9 N/m with the mesh and the thickness.", "The moments are sizes, for each element's outermost atoms, however deep those lie. Each is within a sphere whose radius is about 0.4 of its atom's shortest bond, so a change in that bond at the face changes the value by that alone.", "The cut leaves half of one plane on each side, and a face that ends in a whole plane can have very different values.", "The cut breaks 22.9 Eu–Eu (3.49 to 4.30 Å) and 10.9 Eu–In (3.30 to 3.68 Å) bonds per nm², for the two new faces together.", "The slab's two sides differ, so its energy and stress are their means, and any pair of numbers is in the order of the terminations.", "The slab is bare and stoichiometric. A learned potential (PET-OMat) chose its cut and starting positions, from which r²SCAN relaxed it, with its middle held. A reconstruction may have been missed, and no other thickness was tried.", "The remaining notes are on the crystal's structure and ground state.", "r²SCAN puts Eu's filled 4f levels too high, which narrows the gap of a compound of divalent Eu or closes it, and its volume can be 5% too small.", "r²SCAN can choose the wrong magnetic order in a metal."], "caution": "Some of these results are doubtful; see the notes after them.", "values": {"mean_surface_energy_J_per_m2": 0.61, "work_function_eV": [2.3, 2.55], "mean_tensile_surface_stress_averaged_over_directions_N_per_m": 0.5, "outer_atoms_move_out_from_slab_middle_A": [{"Eu": -0.4}, {"Eu": -0.85}], "moment_within_spheres_of_topmost_atoms_μB": [{"Eu": 6.98}, {"Eu": 7.02}], "their_moment_within_spheres_in_the_crystal_μB": [{"Eu": 6.98}, {"Eu": 6.98}]}, "structure": {"cell": {"a": 9.758, "b": 9.796, "c": 9.919, "alpha": 98.97, "beta": 100.77, "gamma": 119.85}, "sites": [["Eu", "2i", 0.0417, 0.708, 0.1517], ["Eu", "2i", 0.0277, 0.6994, 0.7964], ["Eu", "2i", 0.1681, 0.1211, 0.3885], ["Eu", "2i", 0.1998, 0.4978, 0.6136], ["Eu", "2i", 0.2677, 0.1579, 0.7976], ["Eu", "2i", 0.3839, 0.3953, 0.1458], ["Eu", "2i", 0.4242, 0.7688, 0.3932], ["Eu", "2i", 0.4673, 0.0618, 0.1717], ["In", "1a", 0, 0, 0], ["In", "1h", 0.5, 0.5, 0.5], ["In", "2i", 0.1783, 0.8403, 0.5327], ["In", "2i", 0.3243, 0.6576, 1.0012]], "relaxed_in": "r²SCAN", "starting_structure": "a calculated one from the Materials Project", "slab": {"atoms": 44, "thickness_A": 18.6, "surface_cell": {"a": 9.76, "b": 9.8, "gamma": 60.1}}}, "ground_state": {"method": "r²SCAN", "program": "dft", "energy_above_hull_meV_per_atom": 0, "magnetic_order": "ferromagnetic", "kind_of_order_is_decided_in_this_method": false}, "notes_on_the_results": {"notes": ["Relaxing forms new Eu–In bonds of 3.45 Å in place of severed ones.", "It moves Eu atoms by up to 1.8 Å, so the values are of a face that has rearranged, and may no longer end as it was cut.", "Another cut of this face gives 0.6 J/m², as the mean of its two sides.", "The remaining notes are on the crystal's structure and ground state.", "The magnetic order is undecided, since the lowest states are too close to rank with confidence."]}, "run_times": {"this_property": ["The learned potential PET-OMat, first guess at the structure, which DFT may not use (22 atoms): 12 s on 4 vCPUs (AMD EPYC).", "The learned potential PET-OMat, screening and relaxations of candidate slabs, 3 runs (at most 96 atoms): from 92 s (1 face) to 5.1 min (14 faces) on 16 vCPUs, summing to 9.1 min.", "r²SCAN relaxation in a fixed cell, 4 runs (44 atoms, 16 k-points, spin-polarised, cell with vacuum): from 14 min (5 steps) to 31 min (15 steps) on 16 vCPUs (Intel Xeon), summing to 84 min.", "r²SCAN relaxation in a fixed cell, 2 runs (88 atoms, 8 k-points, spin-polarised, cell with vacuum): 18 min (9 steps) and 41 min (12 steps) on 32 vCPUs.", "r²SCAN single point, 6 runs (spin-polarised): from 4.2 min (22 atoms, 288 k-points) to 12 min (44 atoms, 36 k-points, cell with vacuum) on 16 vCPUs (Intel Xeon), summing to 49 min.", "r²SCAN single point, 4 runs (spin-polarised, cell with vacuum): from 11 min (44 atoms, 36 k-points) to 53 min (88 atoms, 18 k-points) on 32 vCPUs (Intel Xeon), summing to 90 min.", "Together these used 117 vCPU-hours.", "These runs were for 6 cuts of its faces together."]}}